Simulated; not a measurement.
{"formula": "CsIrHF6", "space_group": "P1", "property": "effective masses", "method": {"name": "r²SCAN without spin–orbit coupling or phonons, as the bare bands' conductivity masses, averaged over each edge's carriers at 300 K", "program": "The DFT code and BoltzTraP2 26.3.1"}, "notes": ["A carrier's mass is the harmonic mean over directions.", "The distance to the next band is the least at one k-point, among the states within 0.1 eV of the edge.", "A density-of-states mass is that of one band with both spins which would hold as many carriers.", "Spin–orbit coupling on its heavy atoms can change the masses markedly.", "The moments are held in their order, which a real crystal may have lost at 300 K. Another order, even of nearly the same energy, can halve or double a heavy mass.", "Values are capped at 50 mₑ. A heavier mass is only rough, and the interpolation's noise can make it far too light.", "Coordinates of k are in the reciprocal axes of the conventional cell.", "The remaining notes are on the crystal's structure and ground state.", "The magnetic orders were compared without spin–orbit coupling, which is strong on Ir, and can change which is lowest.", "r²SCAN can choose the wrong magnetic order, or give one to a crystal that really has none."], "caution": "Some of these results are doubtful; see the notes after them.", "structure": {"cell": {"a": 4.885, "b": 6.348, "c": 5.75, "alpha": 74.63, "beta": 73.8, "gamma": 62}, "sites": [["Cs", "1a", 0, 0, 0], ["Ir", "1a", 0.5044, 0.4825, 0.4883], ["H", "1a", 0.8597, 0.6474, 0.6389], ["F", "1a", 0.0276, 0.7216, 0.5751], ["F", "1a", 0.3928, 0.4015, 0.2481], ["F", "1a", 0.4239, 0.244, 0.7435], ["F", "1a", 0.5881, 0.7318, 0.2508], ["F", "1a", 0.6428, 0.5812, 0.7244], ["F", "1a", 0.9339, 0.2493, 0.4162]], "relaxed_in": "r²SCAN", "starting_structure": "a calculated one from the Alexandria database"}, "values": {"electron_mass_mₑ": "over 50", "electron_masses_by_direction_mₑ": {"at 7° from c": 30, "at 18° from [11−1]": "over 50", "at 16° from the normal to the bc plane": "over 50"}, "electron_density_of_states_mass_mₑ": 21, "effective_density_of_conduction_states_at_300_K_per_cm3": 2.5e+21, "conduction_bottom_at": "Γ", "distance_to_the_next_conduction_band_of_its_spin_eV": 2.49, "distance_to_the_conduction_bottom_of_the_other_spin_eV": 2.14, "hole_mass_mₑ": "over 50", "hole_masses_by_direction_mₑ": {"at 20° from [1−11]": 36, "at 20° from [11−1]": "over 50", "at 18° from [011]": "over 50"}, "hole_density_of_states_mass_mₑ": 19, "effective_density_of_valence_states_at_300_K_per_cm3": 2e+21, "valence_top_at": "zone-boundary point k = (0.5, 0, 0)", "distance_to_the_next_valence_band_of_its_spin_eV": 0.17, "distance_to_the_valence_top_of_the_other_spin_eV": 0.25}, "ground_state": {"method": "r²SCAN", "program": "dft", "energy_above_hull_meV_per_atom": 39, "magnetic_order": "ferromagnetic", "kind_of_order_is_decided_in_this_method": false}, "notes_on_the_results": {"notes": ["The conduction band comes within 0.02 eV of its bottom at the zone-boundary point k = (0.5, 0, 0) too.", "Electrons, whose edge lies at Γ: 29.5 mₑ at 7° from c, 81 at 18° from [11−1] and 180 at 16° from the normal to the bc plane, with a harmonic mean of 58. Their band comes within 0.02 eV of that edge at the zone-boundary point k = (0.5, 0, 0), where the gap counts as direct. Their density-of-states mass, that of one band with both spins which would hold as many carriers as all their valleys do, is 21.3 mₑ. At the edge's own wavevector, the next band of its spin lies 2.78 eV higher. Among the states within 0.1 eV of the edge, that vertical distance falls to about 2.49 eV. The other spin's edge lies about 2.14 eV higher.", "Holes, whose edge lies at the zone-boundary point k = (0.5, 0, 0): 36.4 mₑ at 20° from [1−11], 75 at 20° from [11−1] and 170 at 18° from [011], with a harmonic mean of 65. Their density-of-states mass, that of one band with both spins which would hold as many carriers as all their valleys do, is 18.8 mₑ. At the edge's own wavevector, the next band of its spin lies 0.22 eV lower. Among the states within 0.1 eV of the edge, that vertical distance falls to about 0.17 eV. The other spin's edge lies about 0.25 eV lower.", "The gap of these bands, 0.65 eV, is well under HSE06's, 2.25, so their edges may be other states than the real ones, or have other shapes.", "The remaining notes are on the crystal's structure and ground state.", "The magnetic order is undecided, since the lowest states are too close to rank with confidence.", "Without a U, the gap in r²SCAN of a compound with moments on an open d shell can be several times too narrow."], "on_the_method": {"known_error": "We have no test on magnets or on bands as narrow as its electrons' and holes', whose masses depend strongly on the functional, and whose real carriers often hop as small polarons."}}, "run_times": {"this_property": ["r²SCAN single point with band energies, 4 runs (9 atoms, 288 k-points, spin-polarised): from 23 s (bands at 36 k-points) to 65 s (bands at 320 k-points) on 16 vCPUs (Intel Xeon), summing to 3.2 min.", "BoltzTraP2, band interpolation and Boltzmann transport (9 atoms, 5 bands, 190 irreducible k-points): 6 s on 4 vCPUs (Intel Xeon).", "Together these used 52 vCPU-minutes."]}}